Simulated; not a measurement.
{"material": "amorphous B₀.₉Ga₀.₁O₁.₅ on 4H-SiC", "family": "amorphous insulators on GaN and silicon carbide", "design": {"channel": "4H-SiC", "host": "B", "guest": "Ga", "share": 0.1, "nitrogen": 0}, "what": "one periodic stack of amorphous B₀.₉Ga₀.₁O₁.₅ and 4H-SiC(0001), with two interfaces", "formula": "Ga5B45C120H24O87Si120", "method": "Quenched from the melt with the learned potential PET-MAD, and partly relaxed in r²SCAN with the channel's inner planes held. The barriers use this stack's line-up, HSE06 edges for the channel, and dielectric-dependent PBE0 edges for the vibrating glass. The channel is two mirrored halves, whose backs are capped with hydrogen and face each other across a gap.", "check_against_measurements": {"summary": "Barriers for holes were compared with 18 photoemission values from three groups, mostly of simple oxides on GaN. A change of insulator within one group's values was 0.63 eV off, against 1.03 eV for predicting no change, but among the metal oxides alone it was hardly better than predicting no change. Barriers for electrons failed the same check (1.6 eV off, no better than no change), and oxynitrides, the interface's own dipole and the other properties are unchecked.", "properties": {"barrier for holes": {"bar": "missed, with an error in a change of 0.63 eV, where 0.5 was allowed and predicting no change gives 1.03", "least_change_taken_as_resolved": "0.65 eV"}}, "failed": {"barrier for electrons": "an error in a change of 1.63 eV, against a bar of 0.50 and 1.60 for predicting no change"}}, "known_limit": "Against 12 measured cases on GaN and SiC, ten of this method's conduction edges were within about 0.8 eV, as often high as low. MgO's was about 3 eV too low, and that of an oxide of Al and Ti 1.5 eV too high. So a change in the barrier for electrons between insulators was no better than predicting none.", "caveats": ["By our own rule, a cell is partly crystallised if its cations' strongest Bragg peak is over half a perfect crystal's. Glassy ones have 0.15 to 0.4 of it, and some lie between.", "The hybrid's gaps of these glasses can miss those of real films by about 2 eV either way. Silica's is 9.9 eV against a measured 8.9 (Afanas'ev and Stesmans, 2000), and MgO's barriers on GaN are 2.3 eV for holes and 0.1 for electrons, against a measured 1.2 and 2.8 (Supardan and colleagues, 2019)."], "quench_ps": 13.8, "partly_crystallised": false, "strongest_bragg_peak_of_the_cations": 0.186, "barriers_ev": {"electrons": 1.673, "holes": 4.651}, "r2scan_gap_at_one_k_point_ev": 2.506, "largest_force_left_ev_angstrom": 0.074, "structure_from_learned_potential": {"lattice_angstrom": [[9.228, 5.328, 0.0], [-9.228, 5.328, 0.0], [0.0, 0.0, 47.237]], "sites_fractional": [["Si", 0.9949, 0.5028, 0.579], ["Si", 0.1614, 0.8365, 0.5805], ["Si", 0.9972, 0.9943, 0.58], ["Si", 0.1677, 0.3405, 0.5795], ["Si", 0.3296, 0.664, 0.5795], ["Si", 0.3351, 0.1718, 0.5821], ["Si", 0.5025, 0.5058, 0.5791], ["Si", 0.6638, 0.8279, 0.5801], ["Si", 0.5008, 0.0016, 0.5801], ["Si", 0.6723, 0.3403, 0.5801], ["Si", 0.8322, 0.6624, 0.5782], ["Si", 0.832, 0.1681, 0.5806], ["C", 0.1658, 0.67, 0.5673], ["C", 0.3326, 0.003, 0.5681], ["C", 0.1655, 0.1684, 0.5687], ["C", 0.3344, 0.5017, 0.5655], ["C", 0.4981, 0.8325, 0.5674], ["C", 0.5009, 0.3359, 0.5679], ["C", 0.6683, 0.6677, 0.5654], ["C", 0.8311, 0.9994, 0.5681], ["C", 0.6664, 0.169, 0.5672], ["C", 0.8322, 0.4999, 0.564], ["C", 0.9973, 0.8315, 0.5653], ["C", 0.9986, 0.335, 0.567], ["Si", 0.1663, 0.6675, 0.5271], ["Si", 0.3331, 0.0008, 0.5275], ["Si", 0.1668, 0.167, 0.5276], ["Si", 0.3336, 0.5003, 0.5263], ["Si", 0.4995, 0.833, 0.5271], ["Si", 0.5002, 0.3336, 0.5273], ["Si", 0.6671, 0.6668, 0.5263], ["Si", 0.8328, 0.9997, 0.5274], ["Si", 0.6668, 0.1674, 0.5271], ["Si", 0.833, 0.4998, 0.5257], ["Si", 0.9994, 0.8326, 0.5263], ["Si", 0.9994, 0.3335, 0.527], ["C", 0.1667, 0.5, 0.5136], ["C", 0.3333, 0.8333, 0.5136], ["C", 0.1667, 1.0, 0.5136], ["C", 0.3333, 0.3333, 0.5136], ["C", 0.5, 0.6667, 0.5136], ["C", 0.5, 0.1667, 0.5136], ["C", 0.6667, 0.5, 0.5136], ["C", 0.8333, 0.8333, 0.5136], ["C", 0.6667, 1.0, 0.5136], ["C", 0.8333, 0.3333, 0.5136], ["C", 0.0, 0.6667, 0.5136], ["C", 0.0, 0.1667, 0.5136], ["Si", 0.1667, 0.5, 0.4735], ["Si", 0.3333, 0.8333, 0.4735], ["Si", 0.1667, 1.0, 0.4735], ["Si", 0.3333, 0.3333, 0.4735], ["Si", 0.5, 0.6667, 0.4735], ["Si", 0.5, 0.1667, 0.4735], ["Si", 0.6667, 0.5, 0.4735], ["Si", 0.8333, 0.8333, 0.4735], ["Si", 0.6667, 1.0, 0.4735], ["Si", 0.8333, 0.3333, 0.4735], ["Si", 0.0, 0.6667, 0.4735], ["Si", 0.0, 0.1667, 0.4735], ["C", 0.1667, 0.6667, 0.4602], ["C", 0.3333, 0.0, 0.4602], ["C", 0.1667, 0.1667, 0.4602], ["C", 0.3333, 0.5, 0.4602], ["C", 0.5, 0.8333, 0.4602], ["C", 0.5, 0.3333, 0.4602], ["C", 0.6667, 0.6667, 0.4602], ["C", 0.8333, 0.0, 0.4602], ["C", 0.6667, 0.1667, 0.4602], ["C", 0.8333, 0.5, 0.4602], ["C", 0.0, 0.8333, 0.4602], ["C", 0.0, 0.3333, 0.4602], ["Si", 0.1667, 0.6667, 0.4202], ["Si", 0.3333, 0.0, 0.4202], ["Si", 0.1667, 0.1667, 0.4202], ["Si", 0.3333, 0.5, 0.4202], ["Si", 0.5, 0.8333, 0.4202], ["Si", 0.5, 0.3333, 0.4202], ["Si", 0.6667, 0.6667, 0.4202], ["Si", 0.8333, 0.0, 0.4202], ["Si", 0.6667, 0.1667, 0.4202], ["Si", 0.8333, 0.5, 0.4202], ["Si", 0.0, 0.8333, 0.4202], ["Si", 0.0, 0.3333, 0.4202], ["C", 1.0, 0.5, 0.407], ["C", 0.1667, 0.8333, 0.407], ["C", 0.0, 0.0, 0.407], ["C", 0.1667, 0.3333, 0.407], ["C", 0.3333, 0.6667, 0.407], ["C", 0.3333, 0.1667, 0.407], ["C", 0.5, 0.5, 0.407], ["C", 0.6667, 0.8333, 0.407], ["C", 0.5, 1.0, 0.407], ["C", 0.6667, 0.3333, 0.407], ["C", 0.8333, 0.6667, 0.407], ["C", 0.8333, 0.1667, 0.407], ["Si", 1.0, 0.5, 0.3669], ["Si", 0.1667, 0.8333, 0.3669], ["Si", 0.0, 0.0, 0.3669], ["Si", 0.1667, 0.3333, 0.3669], ["Si", 0.3333, 0.6667, 0.3669], ["Si", 0.3333, 0.1667, 0.3669], ["Si", 0.5, 0.5, 0.3669], ["Si", 0.6667, 0.8333, 0.3669], ["Si", 0.5, 1.0, 0.3669], ["Si", 0.6667, 0.3333, 0.3669], ["Si", 0.8333, 0.6667, 0.3669], ["Si", 0.8333, 0.1667, 0.3669], ["C", 0.1667, 0.6667, 0.3536], ["C", 0.3333, 0.0, 0.3536], ["C", 0.1667, 0.1667, 0.3536], ["C", 0.3333, 0.5, 0.3536], ["C", 0.5, 0.8333, 0.3536], ["C", 0.5, 0.3333, 0.3536], ["C", 0.6667, 0.6667, 0.3536], ["C", 0.8333, 0.0, 0.3536], ["C", 0.6667, 0.1667, 0.3536], ["C", 0.8333, 0.5, 0.3536], ["C", 0.0, 0.8333, 0.3536], ["C", 0.0, 0.3333, 0.3536], ["H", 0.1667, 0.6667, 0.3309], ["H", 0.3333, 0.0, 0.3309], ["H", 0.1667, 0.1667, 0.3309], ["H", 0.3333, 0.5, 0.3309], ["H", 0.5, 0.8333, 0.3309], ["H", 0.5, 0.3333, 0.3309], ["H", 0.6667, 0.6667, 0.3309], ["H", 0.8333, 0.0, 0.3309], ["H", 0.6667, 0.1667, 0.3309], ["H", 0.8333, 0.5, 0.3309], ["H", 0.0, 0.8333, 0.3309], ["H", 0.0, 0.3333, 0.3309], ["Si", 0.0055, 0.5024, 0.9996], ["Si", 0.1662, 0.8327, 0.9999], ["Si", 0.0006, 0.0006, 0.0002], ["Si", 0.1681, 0.3341, 0.0006], ["Si", 0.3288, 0.6654, 0.0013], ["Si", 0.3299, 0.1663, 0.0002], ["Si", 0.4974, 0.5023, 0.9996], ["Si", 0.6712, 0.8323, 0.9996], ["Si", 0.4999, 0.0028, 0.0001], ["Si", 0.6666, 0.3343, 0.9989], ["Si", 0.8311, 0.6701, 0.9995], ["Si", 0.8334, 0.166, 1.0], ["C", 0.1656, 0.6684, 0.0146], ["C", 0.3334, 0.001, 0.0133], ["C", 0.1666, 0.1672, 0.0141], ["C", 0.3329, 0.5013, 0.014], ["C", 0.5015, 0.8344, 0.0115], ["C", 0.4987, 0.3344, 0.0122], ["C", 0.6645, 0.6651, 0.0139], ["C", 0.8335, 0.9997, 0.0135], ["C", 0.6661, 0.1674, 0.0135], ["C", 0.8353, 0.5025, 0.0114], ["C", 0.9997, 0.8331, 0.0131], ["C", 0.0002, 0.3338, 0.0132], ["Si", 0.166, 0.6668, 0.0537], ["Si", 0.3334, 0.0003, 0.0533], ["Si", 0.1666, 0.1667, 0.0535], ["Si", 0.3334, 0.5001, 0.0535], ["Si", 0.5007, 0.8338, 0.0528], ["Si", 0.4997, 0.3336, 0.0527], ["Si", 0.6662, 0.6663, 0.0534], ["Si", 0.8334, 0.9999, 0.0532], ["Si", 0.6665, 0.1668, 0.0532], ["Si", 0.8339, 0.5006, 0.0524], ["Si", 0.9998, 0.8331, 0.053], ["Si", 1.0, 0.3334, 0.0531], ["C", 0.1667, 0.5, 0.0665], ["C", 0.3333, 0.8333, 0.0665], ["C", 0.1667, 1.0, 0.0665], ["C", 0.3333, 0.3333, 0.0665], ["C", 0.5, 0.6667, 0.0665], ["C", 0.5, 0.1667, 0.0665], ["C", 0.6667, 0.5, 0.0665], ["C", 0.8333, 0.8333, 0.0665], ["C", 0.6667, 1.0, 0.0665], ["C", 0.8333, 0.3333, 0.0665], ["C", 0.0, 0.6667, 0.0665], ["C", 0.0, 0.1667, 0.0665], ["Si", 0.1667, 0.5, 0.1066], ["Si", 0.3333, 0.8333, 0.1066], ["Si", 0.1667, 1.0, 0.1066], ["Si", 0.3333, 0.3333, 0.1066], ["Si", 0.5, 0.6667, 0.1066], ["Si", 0.5, 0.1667, 0.1066], ["Si", 0.6667, 0.5, 0.1066], ["Si", 0.8333, 0.8333, 0.1066], ["Si", 0.6667, 1.0, 0.1066], ["Si", 0.8333, 0.3333, 0.1066], ["Si", 0.0, 0.6667, 0.1066], ["Si", 0.0, 0.1667, 0.1066], ["C", 0.1667, 0.6667, 0.12], ["C", 0.3333, 0.0, 0.12], ["C", 0.1667, 0.1667, 0.12], ["C", 0.3333, 0.5, 0.12], ["C", 0.5, 0.8333, 0.12], ["C", 0.5, 0.3333, 0.12], ["C", 0.6667, 0.6667, 0.12], ["C", 0.8333, 0.0, 0.12], ["C", 0.6667, 0.1667, 0.12], ["C", 0.8333, 0.5, 0.12], ["C", 0.0, 0.8333, 0.12], ["C", 0.0, 0.3333, 0.12], ["Si", 0.1667, 0.6667, 0.1599], ["Si", 0.3333, 0.0, 0.1599], ["Si", 0.1667, 0.1667, 0.1599], ["Si", 0.3333, 0.5, 0.1599], ["Si", 0.5, 0.8333, 0.1599], ["Si", 0.5, 0.3333, 0.1599], ["Si", 0.6667, 0.6667, 0.1599], ["Si", 0.8333, 0.0, 0.1599], ["Si", 0.6667, 0.1667, 0.1599], ["Si", 0.8333, 0.5, 0.1599], ["Si", 0.0, 0.8333, 0.1599], ["Si", 0.0, 0.3333, 0.1599], ["C", 1.0, 0.5, 0.1731], ["C", 0.1667, 0.8333, 0.1731], ["C", 0.0, 0.0, 0.1731], ["C", 0.1667, 0.3333, 0.1731], ["C", 0.3333, 0.6667, 0.1731], ["C", 0.3333, 0.1667, 0.1731], ["C", 0.5, 0.5, 0.1731], ["C", 0.6667, 0.8333, 0.1731], ["C", 0.5, 1.0, 0.1731], ["C", 0.6667, 0.3333, 0.1731], ["C", 0.8333, 0.6667, 0.1731], ["C", 0.8333, 0.1667, 0.1731], ["Si", 1.0, 0.5, 0.2132], ["Si", 0.1667, 0.8333, 0.2132], ["Si", 0.0, 0.0, 0.2132], ["Si", 0.1667, 0.3333, 0.2132], ["Si", 0.3333, 0.6667, 0.2132], ["Si", 0.3333, 0.1667, 0.2132], ["Si", 0.5, 0.5, 0.2132], ["Si", 0.6667, 0.8333, 0.2132], ["Si", 0.5, 1.0, 0.2132], ["Si", 0.6667, 0.3333, 0.2132], ["Si", 0.8333, 0.6667, 0.2132], ["Si", 0.8333, 0.1667, 0.2132], ["C", 0.1667, 0.6667, 0.2266], ["C", 0.3333, 0.0, 0.2266], ["C", 0.1667, 0.1667, 0.2266], ["C", 0.3333, 0.5, 0.2266], ["C", 0.5, 0.8333, 0.2266], ["C", 0.5, 0.3333, 0.2266], ["C", 0.6667, 0.6667, 0.2266], ["C", 0.8333, 0.0, 0.2266], ["C", 0.6667, 0.1667, 0.2266], ["C", 0.8333, 0.5, 0.2266], ["C", 0.0, 0.8333, 0.2266], ["C", 0.0, 0.3333, 0.2266], ["H", 0.1667, 0.6667, 0.2492], ["H", 0.3333, 0.0, 0.2492], ["H", 0.1667, 0.1667, 0.2492], ["H", 0.3333, 0.5, 0.2492], ["H", 0.5, 0.8333, 0.2492], ["H", 0.5, 0.3333, 0.2492], ["H", 0.6667, 0.6667, 0.2492], ["H", 0.8333, 0.0, 0.2492], ["H", 0.6667, 0.1667, 0.2492], ["H", 0.8333, 0.5, 0.2492], ["H", 0.0, 0.8333, 0.2492], ["H", 0.0, 0.3333, 0.2492], ["Ga", 0.8941, 0.6906, 0.6744], ["O", 0.0381, 0.5131, 0.9651], ["O", 0.9733, 0.0546, 0.8582], ["Ga", 0.3214, 0.9919, 0.9478], ["O", 0.6645, 0.1187, 0.6534], ["O", 0.2226, 0.1972, 0.6985], ["O", 0.8386, 0.009, 0.9121], ["B", 0.795, 0.2004, 0.6405], ["O", 0.2671, 0.8665, 0.8722], ["B", 0.6195, 0.6467, 0.6839], ["O", 0.1905, 0.5633, 0.9244], ["B", 0.7792, 0.4924, 0.8852], ["B", 0.9575, 0.1424, 0.9087], ["O", 0.2503, 0.0714, 0.8661], ["O", 0.1953, 0.464, 0.7039], ["O", 0.8539, 0.5167, 0.6546], ["B", 0.9361, 0.7713, 0.7357], ["O", 0.0962, 0.173, 0.9129], ["O", 0.1903, 0.6203, 0.8656], ["B", 0.9265, 0.1298, 0.7064], ["O", 0.4104, 0.982, 0.6583], ["B", 0.7963, 0.8955, 0.7291], ["B", 0.9402, 0.4535, 0.6611], ["O", 0.2094, 0.0939, 0.7967], ["O", 0.83, 0.1671, 0.615], ["O", 0.196, 0.8748, 0.8041], ["B", 0.4318, 0.2231, 0.7424], ["O", 0.6698, 0.7834, 0.7383], ["B", 0.8352, 0.5079, 0.6221], ["B", 0.9809, 0.5726, 0.8087], ["O", 0.4285, 0.088, 0.7998], ["O", 0.1756, 0.2828, 0.7879], ["O", 0.7852, 0.7621, 0.7912], ["O", 0.6646, 0.325, 0.9647], ["O", 0.2194, 0.7492, 0.7304], ["O", 0.7678, 0.7643, 0.9224], ["B", 0.503, 0.3825, 0.8972], ["B", 0.5084, 0.8671, 0.7901], ["B", 0.5373, 0.7144, 0.7259], ["B", 0.3353, 0.6343, 0.9155], ["B", 0.1707, 0.4998, 0.6781], ["O", 0.819, 0.6886, 0.9652], ["O", 0.4239, 0.7212, 0.7384], ["O", 0.6509, 0.4591, 0.8954], ["O", 0.4224, 0.8529, 0.6987], ["B", 0.5002, 0.0822, 0.7762], ["O", 0.7749, 0.8377, 0.8751], ["B", 0.1097, 0.3507, 0.7765], ["B", 0.3561, 0.7746, 0.7228], ["O", 0.6073, 0.6581, 0.6557], ["B", 0.7179, 0.8256, 0.8051], ["O", 0.179, 0.8355, 0.9655], ["O", 0.3098, 0.1495, 0.9647], ["O", 0.509, 0.0006, 0.6141], ["O", 0.3126, 0.638, 0.6142], ["O", 0.9155, 0.695, 0.7595], ["B", 0.3656, 0.242, 0.6927], ["B", 0.1728, 0.5718, 0.9528], ["B", 0.0427, 0.8819, 0.6279], ["O", 0.4257, 0.3167, 0.8737], ["O", 0.4935, 0.5129, 0.9652], ["O", 0.6845, 0.1824, 0.9114], ["O", 0.9224, 0.8896, 0.7318], ["B", 0.8413, 0.9337, 0.8537], ["O", 0.9002, 0.3149, 0.6559], ["B", 0.8618, 0.6967, 0.7861], ["O", 0.2047, 0.2612, 0.8526], ["B", 0.2808, 0.0205, 0.8011], ["O", 0.5631, 0.9977, 0.776], ["O", 0.5034, 0.154, 0.752], ["O", 0.6898, 0.823, 0.9652], ["B", 0.5315, 0.0337, 0.6419], ["O", 0.513, 0.641, 0.7011], ["B", 0.3588, 0.9131, 0.6828], ["O", 0.3025, 0.6511, 0.9672], ["O", 0.8229, 0.1609, 0.9658], ["B", 0.5904, 0.6623, 0.6277], ["B", 0.4521, 0.4949, 0.9376], ["B", 0.2794, 0.7492, 0.8792], ["O", 0.9696, 0.5114, 0.6127], ["O", 0.5117, 0.5319, 0.6135], ["O", 0.9432, 0.4546, 0.8281], ["O", 0.7074, 0.3714, 0.6141], ["O", 0.8809, 0.6135, 0.8061], ["O", 0.836, 0.3914, 0.885], ["B", 0.2888, 0.2139, 0.8657], ["B", 0.763, 0.7641, 0.9513], ["O", 0.0024, 0.7372, 0.7125], ["B", 0.1529, 0.7941, 0.7117], ["O", 0.4409, 0.3794, 0.9227], ["O", 0.3513, 0.1876, 0.6166], ["O", 0.2254, 0.8924, 0.6912], ["O", 0.7372, 0.6476, 0.6949], ["B", 0.1262, 0.1584, 0.6764], ["O", 0.342, 0.2545, 0.758], ["O", 0.7805, 0.9137, 0.8276], ["O", 0.985, 0.1148, 0.6818], ["O", 0.3661, 0.7876, 0.7979], ["O", 0.0069, 0.0063, 0.9661], ["O", 0.1171, 0.6314, 0.7986], ["O", 0.4328, 0.5948, 0.9229], ["O", 0.0667, 0.5422, 0.6749], ["O", 0.4969, 0.0173, 0.9641], ["O", 0.4574, 0.262, 0.7144], ["B", 0.7955, 0.8712, 0.9036], ["O", 0.9798, 0.2551, 0.7214], ["O", 0.8828, 0.6166, 0.8733], ["O", 0.1558, 0.4257, 0.7519], ["O", 0.1802, 0.3337, 0.9664], ["O", 0.9955, 0.3465, 0.7908], ["O", 0.8025, 0.013, 0.7167], ["O", 0.3223, 0.0325, 0.9114], ["O", 0.5918, 0.8057, 0.7943], ["B", 0.814, 0.2658, 0.8998], ["Ga", 0.002, 0.5431, 0.8662], ["B", 0.3139, 0.2047, 0.6435], ["B", 0.2468, 0.5058, 0.6275], ["B", 0.2487, 0.2135, 0.7806], ["B", 0.2323, 0.7699, 0.8002], ["O", 0.9953, 0.2697, 0.8392], ["O", 0.8275, 0.6341, 0.6126], ["B", 0.109, 0.3807, 0.7254], ["B", 0.0593, 0.1921, 0.849], ["O", 0.1803, 0.3756, 0.6136], ["O", 0.6489, 0.7951, 0.6144], ["Ga", 0.1489, 0.1686, 0.9486], ["O", 0.4141, 0.2578, 0.6651], ["O", 0.9922, 0.9617, 0.6136], ["O", 0.1391, 0.8474, 0.6147], ["O", 0.9353, 0.2546, 0.8998], ["O", 0.1724, 0.1627, 0.6493], ["B", 0.9822, 0.3502, 0.8192], ["O", 0.3783, 0.7528, 0.8982], ["B", 0.2833, 0.991, 0.8844], ["O", 0.2526, 0.5014, 0.6563], ["O", 0.0035, 0.8484, 0.6551], ["Ga", 0.6774, 0.1753, 0.9492]]}, "structure_after_r2scan": {"lattice_angstrom": [[9.228, 5.328, 0.0], [-9.228, 5.328, 0.0], [0.0, 0.0, 47.237]], "sites_fractional": [["Si", 0.9958, 0.5014, 0.579], ["Si", 0.1621, 0.8362, 0.5806], ["Si", 0.9985, 0.9951, 0.58], ["Si", 0.1679, 0.3388, 0.5796], ["Si", 0.3294, 0.6628, 0.5797], ["Si", 0.3368, 0.1706, 0.5819], ["Si", 0.5025, 0.505, 0.5792], ["Si", 0.6643, 0.8276, 0.5801], ["Si", 0.5011, 0.0002, 0.5797], ["Si", 0.6723, 0.3384, 0.58], ["Si", 0.8325, 0.6615, 0.5786], ["Si", 0.8322, 0.1667, 0.5805], ["C", 0.166, 0.6694, 0.5676], ["C", 0.3333, 0.0019, 0.5681], ["C", 0.167, 0.168, 0.5688], ["C", 0.3346, 0.5008, 0.5657], ["C", 0.4983, 0.8313, 0.5675], ["C", 0.5016, 0.3356, 0.568], ["C", 0.6689, 0.6669, 0.5657], ["C", 0.8319, 0.9988, 0.5682], ["C", 0.6667, 0.1679, 0.5671], ["C", 0.8328, 0.4993, 0.5642], ["C", 0.9974, 0.8311, 0.5657], ["C", 0.9989, 0.3337, 0.5671], ["Si", 0.1664, 0.6675, 0.5271], ["Si", 0.3331, 0.0004, 0.5274], ["Si", 0.167, 0.1669, 0.5275], ["Si", 0.3337, 0.5001, 0.5264], ["Si", 0.4995, 0.8325, 0.5271], ["Si", 0.5003, 0.3337, 0.5273], ["Si", 0.6673, 0.6667, 0.5264], ["Si", 0.8329, 0.9994, 0.5273], ["Si", 0.667, 0.1674, 0.527], ["Si", 0.8331, 0.4998, 0.5257], ["Si", 0.9992, 0.8323, 0.5264], ["Si", 0.9994, 0.3333, 0.527], ["C", 0.1667, 0.5, 0.5136], ["C", 0.3333, 0.8333, 0.5136], ["C", 0.1667, 1.0, 0.5136], ["C", 0.3333, 0.3333, 0.5136], ["C", 0.5, 0.6667, 0.5136], ["C", 0.5, 0.1667, 0.5136], ["C", 0.6667, 0.5, 0.5136], ["C", 0.8333, 0.8333, 0.5136], ["C", 0.6667, 1.0, 0.5136], ["C", 0.8333, 0.3333, 0.5136], ["C", 0.0, 0.6667, 0.5136], ["C", 0.0, 0.1667, 0.5136], ["Si", 0.1667, 0.5, 0.4735], ["Si", 0.3333, 0.8333, 0.4735], ["Si", 0.1667, 1.0, 0.4735], ["Si", 0.3333, 0.3333, 0.4735], ["Si", 0.5, 0.6667, 0.4735], ["Si", 0.5, 0.1667, 0.4735], ["Si", 0.6667, 0.5, 0.4735], ["Si", 0.8333, 0.8333, 0.4735], ["Si", 0.6667, 1.0, 0.4735], ["Si", 0.8333, 0.3333, 0.4735], ["Si", 0.0, 0.6667, 0.4735], ["Si", 0.0, 0.1667, 0.4735], ["C", 0.1667, 0.6667, 0.4602], ["C", 0.3333, 0.0, 0.4602], ["C", 0.1667, 0.1667, 0.4602], ["C", 0.3333, 0.5, 0.4602], ["C", 0.5, 0.8333, 0.4602], ["C", 0.5, 0.3333, 0.4602], ["C", 0.6667, 0.6667, 0.4602], ["C", 0.8333, 0.0, 0.4602], ["C", 0.6667, 0.1667, 0.4602], ["C", 0.8333, 0.5, 0.4602], ["C", 0.0, 0.8333, 0.4602], ["C", 0.0, 0.3333, 0.4602], ["Si", 0.1667, 0.6667, 0.4202], ["Si", 0.3333, 0.0, 0.4202], ["Si", 0.1667, 0.1667, 0.4202], ["Si", 0.3333, 0.5, 0.4202], ["Si", 0.5, 0.8333, 0.4202], ["Si", 0.5, 0.3333, 0.4202], ["Si", 0.6667, 0.6667, 0.4202], ["Si", 0.8333, 0.0, 0.4202], ["Si", 0.6667, 0.1667, 0.4202], ["Si", 0.8333, 0.5, 0.4202], ["Si", 0.0, 0.8333, 0.4202], ["Si", 0.0, 0.3333, 0.4202], ["C", 1.0, 0.5, 0.407], ["C", 0.1667, 0.8333, 0.407], ["C", 0.0, 0.0, 0.407], ["C", 0.1667, 0.3333, 0.407], ["C", 0.3333, 0.6667, 0.407], ["C", 0.3333, 0.1667, 0.407], ["C", 0.5, 0.5, 0.407], ["C", 0.6667, 0.8333, 0.407], ["C", 0.5, 1.0, 0.407], ["C", 0.6667, 0.3333, 0.407], ["C", 0.8333, 0.6667, 0.407], ["C", 0.8333, 0.1667, 0.407], ["Si", 1.0, 0.5, 0.3669], ["Si", 0.1667, 0.8333, 0.3669], ["Si", 0.0, 0.0, 0.3669], ["Si", 0.1667, 0.3333, 0.3669], ["Si", 0.3333, 0.6667, 0.3669], ["Si", 0.3333, 0.1667, 0.3669], ["Si", 0.5, 0.5, 0.3669], ["Si", 0.6667, 0.8333, 0.3669], ["Si", 0.5, 1.0, 0.3669], ["Si", 0.6667, 0.3333, 0.3669], ["Si", 0.8333, 0.6667, 0.3669], ["Si", 0.8333, 0.1667, 0.3669], ["C", 0.1667, 0.6667, 0.3536], ["C", 0.3333, 0.0, 0.3536], ["C", 0.1667, 0.1667, 0.3536], ["C", 0.3333, 0.5, 0.3536], ["C", 0.5, 0.8333, 0.3536], ["C", 0.5, 0.3333, 0.3536], ["C", 0.6667, 0.6667, 0.3536], ["C", 0.8333, 0.0, 0.3536], ["C", 0.6667, 0.1667, 0.3536], ["C", 0.8333, 0.5, 0.3536], ["C", 0.0, 0.8333, 0.3536], ["C", 0.0, 0.3333, 0.3536], ["H", 0.1667, 0.6667, 0.3309], ["H", 0.3333, 0.0, 0.3309], ["H", 0.1667, 0.1667, 0.3309], ["H", 0.3333, 0.5, 0.3309], ["H", 0.5, 0.8333, 0.3309], ["H", 0.5, 0.3333, 0.3309], ["H", 0.6667, 0.6667, 0.3309], ["H", 0.8333, 0.0, 0.3309], ["H", 0.6667, 0.1667, 0.3309], ["H", 0.8333, 0.5, 0.3309], ["H", 0.0, 0.8333, 0.3309], ["H", 0.0, 0.3333, 0.3309], ["Si", 0.0055, 0.5011, 0.9997], ["Si", 0.1655, 0.831, 0.0003], ["Si", 0.9996, 0.999, 0.0005], ["Si", 0.1684, 0.3331, 0.0007], ["Si", 0.3291, 0.6642, 0.0014], ["Si", 0.33, 0.1647, 0.0003], ["Si", 0.4981, 0.5001, 0.0001], ["Si", 0.6706, 0.831, 0.9998], ["Si", 0.5002, 0.0016, 0.0004], ["Si", 0.6668, 0.3335, 0.999], ["Si", 0.8316, 0.6693, 0.9998], ["Si", 0.8335, 0.1648, 0.0001], ["C", 0.1658, 0.6671, 0.0146], ["C", 0.3333, 0.9997, 0.0133], ["C", 0.1665, 0.1659, 0.014], ["C", 0.3335, 0.5003, 0.0139], ["C", 0.5012, 0.8331, 0.0114], ["C", 0.4987, 0.3326, 0.0123], ["C", 0.6644, 0.6639, 0.014], ["C", 0.833, 0.9987, 0.0136], ["C", 0.6666, 0.1666, 0.0135], ["C", 0.8355, 0.5017, 0.0113], ["C", 0.9997, 0.8323, 0.0133], ["C", 0.0002, 0.3325, 0.0131], ["Si", 0.1659, 0.6665, 0.0537], ["Si", 0.3333, 0.0001, 0.0533], ["Si", 0.1666, 0.1664, 0.0535], ["Si", 0.3334, 0.4999, 0.0535], ["Si", 0.5006, 0.8334, 0.0528], ["Si", 0.4996, 0.333, 0.0528], ["Si", 0.6662, 0.6661, 0.0534], ["Si", 0.8333, 0.9997, 0.0532], ["Si", 0.6665, 0.1666, 0.0532], ["Si", 0.834, 0.5005, 0.0525], ["Si", 0.9998, 0.8329, 0.0532], ["Si", 0.9999, 0.3331, 0.0531], ["C", 0.1667, 0.5, 0.0665], ["C", 0.3333, 0.8333, 0.0665], ["C", 0.1667, 1.0, 0.0665], ["C", 0.3333, 0.3333, 0.0665], ["C", 0.5, 0.6667, 0.0665], ["C", 0.5, 0.1667, 0.0665], ["C", 0.6667, 0.5, 0.0665], ["C", 0.8333, 0.8333, 0.0665], ["C", 0.6667, 1.0, 0.0665], ["C", 0.8333, 0.3333, 0.0665], ["C", 0.0, 0.6667, 0.0665], ["C", 0.0, 0.1667, 0.0665], ["Si", 0.1667, 0.5, 0.1066], ["Si", 0.3333, 0.8333, 0.1066], ["Si", 0.1667, 1.0, 0.1066], ["Si", 0.3333, 0.3333, 0.1066], ["Si", 0.5, 0.6667, 0.1066], ["Si", 0.5, 0.1667, 0.1066], ["Si", 0.6667, 0.5, 0.1066], ["Si", 0.8333, 0.8333, 0.1066], ["Si", 0.6667, 1.0, 0.1066], ["Si", 0.8333, 0.3333, 0.1066], ["Si", 0.0, 0.6667, 0.1066], ["Si", 0.0, 0.1667, 0.1066], ["C", 0.1667, 0.6667, 0.12], ["C", 0.3333, 0.0, 0.12], ["C", 0.1667, 0.1667, 0.12], ["C", 0.3333, 0.5, 0.12], ["C", 0.5, 0.8333, 0.12], ["C", 0.5, 0.3333, 0.12], ["C", 0.6667, 0.6667, 0.12], ["C", 0.8333, 0.0, 0.12], ["C", 0.6667, 0.1667, 0.12], ["C", 0.8333, 0.5, 0.12], ["C", 0.0, 0.8333, 0.12], ["C", 0.0, 0.3333, 0.12], ["Si", 0.1667, 0.6667, 0.1599], ["Si", 0.3333, 0.0, 0.1599], ["Si", 0.1667, 0.1667, 0.1599], ["Si", 0.3333, 0.5, 0.1599], ["Si", 0.5, 0.8333, 0.1599], ["Si", 0.5, 0.3333, 0.1599], ["Si", 0.6667, 0.6667, 0.1599], ["Si", 0.8333, 0.0, 0.1599], ["Si", 0.6667, 0.1667, 0.1599], ["Si", 0.8333, 0.5, 0.1599], ["Si", 0.0, 0.8333, 0.1599], ["Si", 0.0, 0.3333, 0.1599], ["C", 1.0, 0.5, 0.1731], ["C", 0.1667, 0.8333, 0.1731], ["C", 0.0, 0.0, 0.1731], ["C", 0.1667, 0.3333, 0.1731], ["C", 0.3333, 0.6667, 0.1731], ["C", 0.3333, 0.1667, 0.1731], ["C", 0.5, 0.5, 0.1731], ["C", 0.6667, 0.8333, 0.1731], ["C", 0.5, 1.0, 0.1731], ["C", 0.6667, 0.3333, 0.1731], ["C", 0.8333, 0.6667, 0.1731], ["C", 0.8333, 0.1667, 0.1731], ["Si", 1.0, 0.5, 0.2132], ["Si", 0.1667, 0.8333, 0.2132], ["Si", 0.0, 0.0, 0.2132], ["Si", 0.1667, 0.3333, 0.2132], ["Si", 0.3333, 0.6667, 0.2132], ["Si", 0.3333, 0.1667, 0.2132], ["Si", 0.5, 0.5, 0.2132], ["Si", 0.6667, 0.8333, 0.2132], ["Si", 0.5, 1.0, 0.2132], ["Si", 0.6667, 0.3333, 0.2132], ["Si", 0.8333, 0.6667, 0.2132], ["Si", 0.8333, 0.1667, 0.2132], ["C", 0.1667, 0.6667, 0.2266], ["C", 0.3333, 0.0, 0.2266], ["C", 0.1667, 0.1667, 0.2266], ["C", 0.3333, 0.5, 0.2266], ["C", 0.5, 0.8333, 0.2266], ["C", 0.5, 0.3333, 0.2266], ["C", 0.6667, 0.6667, 0.2266], ["C", 0.8333, 0.0, 0.2266], ["C", 0.6667, 0.1667, 0.2266], ["C", 0.8333, 0.5, 0.2266], ["C", 0.0, 0.8333, 0.2266], ["C", 0.0, 0.3333, 0.2266], ["H", 0.1667, 0.6667, 0.2492], ["H", 0.3333, 0.0, 0.2492], ["H", 0.1667, 0.1667, 0.2492], ["H", 0.3333, 0.5, 0.2492], ["H", 0.5, 0.8333, 0.2492], ["H", 0.5, 0.3333, 0.2492], ["H", 0.6667, 0.6667, 0.2492], ["H", 0.8333, 0.0, 0.2492], ["H", 0.6667, 0.1667, 0.2492], ["H", 0.8333, 0.5, 0.2492], ["H", 0.0, 0.8333, 0.2492], ["H", 0.0, 0.3333, 0.2492], ["Ga", 0.8941, 0.6866, 0.6725], ["O", 0.0391, 0.5103, 0.9651], ["O", 0.9977, 0.0464, 0.8572], ["Ga", 0.3206, 0.987, 0.9485], ["O", 0.6638, 0.1053, 0.6538], ["O", 0.2533, 0.1771, 0.7009], ["O", 0.8381, 0.0073, 0.91], ["B", 0.793, 0.1924, 0.6406], ["O", 0.271, 0.8453, 0.871], ["B", 0.6204, 0.6519, 0.6838], ["O", 0.1921, 0.5559, 0.9245], ["B", 0.7911, 0.4929, 0.8818], ["B", 0.9586, 0.1408, 0.9083], ["O", 0.271, 0.0578, 0.8652], ["O", 0.2033, 0.4543, 0.7043], ["O", 0.8561, 0.5116, 0.6551], ["B", 0.9254, 0.736, 0.7351], ["O", 0.0953, 0.1692, 0.9133], ["O", 0.1972, 0.5994, 0.8647], ["B", 0.9602, 0.1271, 0.7122], ["O", 0.4103, 0.9543, 0.6579], ["B", 0.8087, 0.8852, 0.7321], ["B", 0.9372, 0.4443, 0.6623], ["O", 0.2902, 0.1316, 0.8], ["O", 0.8301, 0.1638, 0.615], ["O", 0.2381, 0.8929, 0.8036], ["B", 0.4836, 0.2015, 0.7426], ["O", 0.6749, 0.7833, 0.7407], ["B", 0.8364, 0.5033, 0.6218], ["B", 0.9978, 0.5582, 0.8059], ["O", 0.484, 0.0847, 0.8015], ["O", 0.3195, 0.3569, 0.7922], ["O", 0.7505, 0.6893, 0.7903], ["O", 0.6657, 0.3242, 0.9649], ["O", 0.2153, 0.7322, 0.7308], ["O", 0.7728, 0.7663, 0.9227], ["B", 0.5263, 0.3806, 0.8976], ["B", 0.5286, 0.8423, 0.7961], ["B", 0.5436, 0.7157, 0.7279], ["B", 0.3359, 0.6197, 0.9157], ["B", 0.1685, 0.4874, 0.679], ["O", 0.8206, 0.6891, 0.9655], ["O", 0.4283, 0.7185, 0.7409], ["O", 0.6723, 0.4739, 0.8944], ["O", 0.4248, 0.8434, 0.7007], ["B", 0.543, 0.0594, 0.7779], ["O", 0.7946, 0.8328, 0.8746], ["B", 0.2249, 0.3857, 0.7784], ["B", 0.3558, 0.7639, 0.7244], ["O", 0.596, 0.659, 0.6562], ["B", 0.7301, 0.78, 0.808], ["O", 0.1768, 0.8326, 0.9658], ["O", 0.3079, 0.1454, 0.9645], ["O", 0.5105, 0.9988, 0.6137], ["O", 0.3123, 0.6348, 0.6145], ["O", 0.8849, 0.6393, 0.7562], ["B", 0.3921, 0.2121, 0.6933], ["B", 0.1736, 0.5675, 0.953], ["B", 0.0447, 0.885, 0.628], ["O", 0.4531, 0.2966, 0.8753], ["O", 0.4978, 0.5055, 0.9656], ["O", 0.6877, 0.1886, 0.9117], ["O", 0.9248, 0.8626, 0.7353], ["B", 0.8741, 0.9168, 0.8527], ["O", 0.8949, 0.3061, 0.6565], ["B", 0.8382, 0.6376, 0.7836], ["O", 0.2338, 0.2549, 0.8549], ["B", 0.3384, 0.0363, 0.8027], ["O", 0.5969, 0.9676, 0.7802], ["O", 0.5414, 0.1186, 0.7522], ["O", 0.6892, 0.821, 0.9653], ["B", 0.5322, 0.0199, 0.6417], ["O", 0.5193, 0.6458, 0.7028], ["B", 0.3553, 0.8852, 0.6819], ["O", 0.3033, 0.6493, 0.9671], ["O", 0.8234, 0.1596, 0.9657], ["B", 0.5885, 0.6624, 0.6277], ["B", 0.4606, 0.4858, 0.938], ["B", 0.2846, 0.7295, 0.8783], ["O", 0.9704, 0.5076, 0.613], ["O", 0.5124, 0.5313, 0.6138], ["O", 0.9822, 0.4446, 0.8244], ["O", 0.7084, 0.3682, 0.6142], ["O", 0.8762, 0.5656, 0.8028], ["O", 0.8363, 0.3826, 0.8815], ["B", 0.3161, 0.2015, 0.8665], ["B", 0.7649, 0.7645, 0.9518], ["O", 0.996, 0.7132, 0.7115], ["B", 0.145, 0.764, 0.7103], ["O", 0.4613, 0.3763, 0.9226], ["O", 0.3584, 0.1832, 0.6166], ["O", 0.2143, 0.849, 0.6879], ["O", 0.7405, 0.653, 0.6936], ["B", 0.1541, 0.1542, 0.6797], ["O", 0.4321, 0.2691, 0.7599], ["O", 0.8389, 0.8701, 0.8253], ["O", 0.0175, 0.1204, 0.6868], ["O", 0.3827, 0.7746, 0.8018], ["O", 0.0037, 0.0035, 0.9662], ["O", 0.1306, 0.6473, 0.7962], ["O", 0.4296, 0.5764, 0.9231], ["O", 0.0607, 0.5249, 0.6777], ["O", 0.4977, 0.017, 0.9642], ["O", 0.4854, 0.2176, 0.7138], ["B", 0.8033, 0.8698, 0.9031], ["O", 0.0229, 0.2453, 0.7294], ["O", 0.8971, 0.6097, 0.8682], ["O", 0.2424, 0.4154, 0.7504], ["O", 0.1811, 0.3321, 0.9664], ["O", 0.1119, 0.386, 0.7921], ["O", 0.8317, 0.0121, 0.7212], ["O", 0.3232, 0.0065, 0.9111], ["O", 0.6018, 0.7784, 0.806], ["B", 0.8148, 0.2636, 0.899], ["Ga", 0.0094, 0.5254, 0.8636], ["B", 0.33, 0.1957, 0.6441], ["B", 0.2457, 0.5019, 0.6275], ["B", 0.3529, 0.2541, 0.7838], ["B", 0.2563, 0.7752, 0.8009], ["O", 0.0324, 0.2631, 0.8373], ["O", 0.829, 0.6314, 0.6133], ["B", 0.1535, 0.3715, 0.7277], ["B", 0.0901, 0.184, 0.8493], ["O", 0.1797, 0.3715, 0.6139], ["O", 0.6499, 0.7951, 0.6145], ["Ga", 0.1459, 0.1652, 0.9495], ["O", 0.4333, 0.232, 0.6653], ["O", 0.9967, 0.9671, 0.6141], ["O", 0.1395, 0.8482, 0.615], ["O", 0.9367, 0.2534, 0.8994], ["O", 0.1936, 0.1655, 0.652], ["B", 0.0517, 0.3621, 0.8181], ["O", 0.3831, 0.7355, 0.8973], ["B", 0.2923, 0.9706, 0.8839], ["O", 0.249, 0.4972, 0.6565], ["O", 0.003, 0.8511, 0.6553], ["Ga", 0.678, 0.1746, 0.9497]]}, "definitions": "The barrier for holes is the channel's valence edge less the insulator's, and that for electrons is the insulator's conduction edge less the channel's. By our own rule, the glass's valence edge passes over one filled level for every 20 anions, which in oxides usually puts it 0.2 to 0.7 eV under the highest, and with nitrogen can put it further. Its conduction edge passes over up to as many empty levels that are spread over fewer than ten atoms.", "run_times": ["r²SCAN and HSE06 on the channel's crystal (8 atoms): 8 s on 16 vCPUs (Intel Xeon).", "melt, quench and vibrations of the glass with PET-MAD, 6 runs (130 atoms): 2,469 to 3,295 s each on 4 vCPUs (AMD EPYC).", "r²SCAN relaxation of the glass in the DFT code, 6 runs (130 atoms): 175 to 1,091 s each on 16 vCPUs (AMD EPYC, Intel Xeon).", "levels of the glass in the DFT code, once with HSE06 and twice with dielectric-dependent PBE0, 6 runs (130 atoms): 273 to 951 s each on 16 vCPUs (AMD EPYC, Intel Xeon).", "melt and quench of the insulator on the channel with PET-MAD, 10 runs (305 atoms): 729 to 2,109 s each on 16 vCPUs (AMD EPYC, Intel Xeon).", "r²SCAN relaxation of the stack in the DFT code, 10 runs (401 atoms): 238 to 690 s each on 16 vCPUs (Intel Xeon)."]}